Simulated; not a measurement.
{"formula": "SnP2O6", "space_group": "C2/c", "property": "Bader charges", "method": {"name": "r²SCAN, with Bader's analysis of the density", "program": "our DFT code", "known_error": "In our tests on over 100 crystals, our DFT code's and VASP's mean charges of an element differed by 0.01 e in the median, and by about 0.3 e at most, in perchlorates, where our DFT code's match a calculation with all the electrons."}, "notes": ["Sites are numbered by element in the order of the structure's list, and are given only where an element's atoms differ by 0.05 e or more.", "A Bader charge is not an oxidation state: in a salt it's usually smaller, and in an alloy it also counts how the atoms share the space.", "Our own script averages the atoms' charges, and gives any maximum of the density on a bond between two like atoms of a non-metal or metalloid to those atoms.", "The values leave out spin–orbit coupling.", "The remaining notes are on the crystal's structure and ground state.", "The gap in r²SCAN is typically 20 to 30% too narrow, by our tests."], "caution": "The crystal's structure or ground state is in some doubt; see the notes after the results.", "structure": {"cell": {"a": 13.459, "b": 9.277, "c": 11.206, "beta": 122.23}, "sites": [["Sn", "4c", 0.25, 0.25, 0], ["Sn", "4e", 0, 0.4957, 0.25], ["P", "8f", -0.0132, 0.2028, 0.4525], ["P", "8f", 0.1869, 0.0282, 0.6718], ["O", "8f", 0.0489, 0.2333, 0.9452], ["O", "8f", 0.0106, 0.3269, 0.3861], ["O", "8f", 0.1071, 0.101, 0.1728], ["O", "8f", 0.1017, 0.1046, 0.5223], ["O", "8f", 0.219, 0.1238, 0.7925], ["O", "8f", 0.2164, 0.4658, 0.8419]], "relaxed_in": "r²SCAN", "starting_structure": "a calculated one from the Materials Project"}, "values": {"mean_charges_e": {"Sn": 1.63, "P": 3.87, "O": -1.56}, "charges_of_unlike_sites_e": {"O1": -1.54, "O2": -1.53, "O3": -1.6, "O4": -1.61, "O5": -1.54, "O6": -1.54}, "mean_basin_volumes_Å3": {"Sn": 22.2, "P": 2.9, "O": 17.6}}, "ground_state": {"method": "r²SCAN", "program": "our DFT code", "energy_above_hull_meV_per_atom": 69, "magnetic_order": "none"}, "notes_on_the_results": {"notes": ["The basins leave out 10% of the cell, where the density is under 0.001 electrons per bohr³.", "The remaining notes are on the crystal's structure and ground state.", "The crystal's relaxation moved far from the starting structure.", "Another structure of this formula, one from the Materials Project in space group Pbca, lies 55 meV per atom below the crystal."]}, "run_times": {"this_property": ["Our DFT code, r²SCAN single point with Bader charges (36 atoms, 64 k-points): 33 s on 16 vCPUs (Intel Xeon)."]}}